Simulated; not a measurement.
{"formula": "CaBi7Ti6O24", "space_group": "P1", "property": "relaxed structure and formation energy", "method": {"name": "r²SCAN", "program": "dft", "known_error": "On oxides and halides in our tests, it missed measured formation enthalpies by 0.07 eV per atom and volumes by 1% on average. Its competing phases and elements may have used any of our builds. Put on one zero, their energies agreed within 0.13 meV per atom in nine of ten, but about one magnetic run in fifty ended in another state."}, "notes": ["A learned potential took the relaxation's first steps, and DFT finished it. No distortion of lower symmetry was looked for, except any that an order of spins or orbitals brings, so the crystal may be unstable against one.", "The values with spin–orbit coupling rest on a further run, with no atom moved and the spins started along c. All the others leave it out. In our tests on four compounds of Pb, formation energies lay 0.12 eV per atom below measured enthalpies on average without the coupling, and 0.03 below with it.", "The hull is built from a list of measured and predicted phases of these elements, in the same method. Most of those were relaxed by a learned potential and then loosely by DFT, which in a few left the potential's cell as it was.", "In our tests the cohesive energies of 22 transition metals missed by 0.4 eV per atom on average, and a compound carries its elements' errors in proportion.", "Without spin–orbit coupling, which lowers free atoms of Tl, Pb, Bi and Po, the cohesive energy is too high.", "A label such as Bi1 counts that element's sites, in the structure's order.", "Our list of phases has no other structure of this formula, so none was compared.", "r²SCAN can choose the wrong magnetic order, or give one to a crystal that really has none."], "caution": "Some of these results are doubtful; see the notes after them.", "values": {"formation_energy_eV_per_atom": -2.379, "energy_above_hull_meV_per_atom": 15, "cohesive_energy_eV_per_atom": 5.39, "band_gap_eV": 0.25, "gap_is_direct": false, "least_direct_gap_eV": 0.78, "density_g_per_cm3": 7.44, "volume_Å3_per_atom": 12.78, "magnetic_order": "ferromagnetic", "kind_of_order_is_decided_in_this_method": false, "net_moment_μB_per_formula_unit": 1.0, "formation_energy_with_spin_orbit_eV_per_atom": -2.289, "band_gap_with_spin_orbit_eV": 0.25, "dimensions_of_bonding": 3, "is_polar": true, "nearest_neighbours_Å": {"Ti–O": 1.73, "Bi–O": 2.19, "Ca–O": 2.35}, "neighbours": {"Ca": "8 O at 2.35 to 2.64 Å [2 more O at 3.10 to 3.15 Å]", "Bi1, Bi5, Bi6 and Bi7": "7 O (6 at 2.20 to 2.56 and 1 at 2.87 to 2.97 Å) [more O from 3.21 Å]", "Bi2 and Bi3": "6 O at 2.19 to 2.75 Å [2 more O at 3.14 to 3.22 Å]", "Bi4": "8 O (7 at 2.24 to 2.51 and 1 at 2.81 Å) [1 more O at 3.19 Å]", "Ti1 and Ti6": "6 O (5 at 1.73 to 2.02 and 1 at 2.64 to 2.66 Å)", "Ti2, Ti3 and Ti5": "6 O at 1.80 to 2.23 Å [TiO₆ octahedron, uneven bonds, angles 81 to 101°]", "Ti4": "6 O at 1.81 to 2.21 Å [TiO₆ octahedron, uneven bonds, angles 76 to 103°]", "O1, O12 and O24": "1 Ti at 1.73 to 1.80 Å and 2 Bi at 2.41 to 2.75 Å", "O2, O11, O17 and O20": "2 Ti (1 at 1.87 to 1.98 and 1 at 2.16 to 2.23 Å), 1 Bi at 2.24 to 2.44 Å and 1 Ca at 2.35 to 2.51 Å", "O3": "2 Ti at 1.84 and 1.96 Å (151° apart), 1 Ca at 2.52 Å and 1 Bi at 2.96 Å", "O4 and O16": "2 Ti at 1.84 to 2.15 Å, 1 Bi at 2.28 to 2.48 Å and 1 Ca at 2.45 to 2.64 Å", "O5 and O8": "2 Ti at 1.95 to 2.02 Å (143 to 144° apart) and 2 Bi at 2.35 to 2.56 Å", "O6, O7, O18 and O19": "4 Bi at 2.19 to 2.54 Å", "O9": "2 Ti at 1.83 and 2.06 Å (147° apart) and 2 Bi at 2.45 and 2.81 Å", "O10, O15 and O21": "2 Ti at 1.87 to 2.02 Å (151 to 155° apart) and 2 Bi (1 at 2.28 to 2.39 and 1 at 2.87 to 2.97 Å)", "O13": "1 Ti at 1.81 Å and 2 Bi at 2.44 Å", "O14 and O23": "2 Ti (1 at 1.96 and 1 at 2.64 to 2.66 Å) and 2 Bi at 2.26 to 2.35 Å", "O22": "2 Ti at 1.86 and 2.14 Å (155° apart), 1 Ca at 2.42 Å and 1 Bi at 2.51 Å"}, "shortest_distances_of_other_pairs_Å": {"Bi–Ti": 3.17, "Ca–Ti": 3.26, "Bi–Bi": 3.64, "Ca–Bi": 3.66, "Ti–Ti": 3.68}, "lowest_mixture_of_other_formulas": [{"formula": "CaBi4Ti4O15", "space_group": "Cmc2_1", "share_of_atoms": 0.632, "formation_energy_eV_per_atom": -2.535, "structure_is_by_analogy": true}, {"formula": "Bi4Ti3O12", "space_group": "Aea2", "share_of_atoms": 0.333, "formation_energy_eV_per_atom": -2.29, "structure_is_from": "the Materials Project"}, {"formula": "BiO2", "space_group": "C2/c", "share_of_atoms": 0.026, "formation_energy_eV_per_atom": -1.1, "structure_is_from": "the Materials Project"}, {"formula": "O2", "space_group": "C2/m", "share_of_atoms": 0.009, "formation_energy_eV_per_atom": -0.028, "structure_is_from": "the Materials Project"}], "energy_above_that_mixture_meV_per_atom": 15}, "structure": {"cell": {"a": 5.364, "b": 5.423, "c": 16.91, "alpha": 99.22, "beta": 90.02, "gamma": 89.84}, "sites": [["Ca", "1a", -0.0047, -0.0007, -0.0008], ["Bi", "1a", 0.0006, 0.1613, 0.2616], ["Bi", "1a", 0.0298, 0.3049, 0.5589], ["Bi", "1a", 0.4972, 0.8056, 0.5588], ["Bi", "1a", 0.5259, 0.5089, 0.9928], ["Bi", "1a", 0.5232, 0.6638, 0.2613], ["Bi", "1a", 0.5367, 0.3996, 0.7137], ["Bi", "1a", 0.9917, 0.8965, 0.7126], ["Ti", "1a", 0.0186, 0.6785, 0.3873], ["Ti", "1a", 0.021, 0.3992, 0.8744], ["Ti", "1a", 0.0219, 0.535, 0.1185], ["Ti", "1a", 0.4959, 0.9074, 0.875], ["Ti", "1a", 0.4968, 0.0351, 0.1177], ["Ti", "1a", 0.5078, 0.1796, 0.3876], ["O", "1a", 0.0536, 0.7311, 0.4901], ["O", "1a", 0.1128, 0.4319, 0.0045], ["O", "1a", 0.2028, 0.0837, 0.8726], ["O", "1a", 0.2042, 0.2142, 0.1338], ["O", "1a", 0.2531, 0.9118, 0.3503], ["O", "1a", 0.2549, 0.0791, 0.6317], ["O", "1a", 0.2707, 0.5799, 0.6317], ["O", "1a", 0.2752, 0.4123, 0.3501], ["O", "1a", 0.3049, 0.7234, 0.1384], ["O", "1a", 0.3165, 0.5821, 0.8736], ["O", "1a", 0.4244, 0.9135, 0.0042], ["O", "1a", 0.4712, 0.2297, 0.4905], ["O", "1a", 0.5832, 0.8394, 0.7706], ["O", "1a", 0.5849, 0.0545, 0.2311], ["O", "1a", 0.7381, 0.8813, 0.3658], ["O", "1a", 0.7152, 0.1869, 0.9111], ["O", "1a", 0.7121, 0.2815, 0.0914], ["O", "1a", 0.7558, 0.0777, 0.6319], ["O", "1a", 0.77, 0.5782, 0.6321], ["O", "1a", 0.7941, 0.675, 0.9124], ["O", "1a", 0.7897, 0.3803, 0.3672], ["O", "1a", 0.7963, 0.7727, 0.0937], ["O", "1a", 0.9401, 0.5485, 0.2323], ["O", "1a", 0.9425, 0.343, 0.7694]], "relaxed_in": "r²SCAN", "before_relaxation": {"source": "a guess, made by putting other elements into another crystal's structure, and relaxing or resizing it with learned potentials", "space_group": "P1", "cell": {"a": 5.393, "b": 5.455, "c": 16.709, "alpha": 99.29, "beta": 90.01, "gamma": 90.15}, "sites": [["Ca", "1a", 0, 0, 0], ["Bi", "1a", 0.0037, 0.1483, 0.2577], ["Bi", "1a", 0.0298, 0.3153, 0.5567], ["Bi", "1a", 0.489, 0.8157, 0.5566], ["Bi", "1a", 0.5177, 0.5078, 0.9926], ["Bi", "1a", 0.5187, 0.646, 0.2585], ["Bi", "1a", 0.5362, 0.4105, 0.7143], ["Bi", "1a", 0.9839, 0.9079, 0.7132], ["Ti", "1a", 0.0129, 0.6623, 0.3833], ["Ti", "1a", 0.0139, 0.4066, 0.877], ["Ti", "1a", 0.0178, 0.5332, 0.1186], ["Ti", "1a", 0.5029, 0.9162, 0.877], ["Ti", "1a", 0.5076, 0.0351, 0.1201], ["Ti", "1a", 0.509, 0.1617, 0.3837], ["O", "1a", 0.0664, 0.7125, 0.4877], ["O", "1a", 0.0858, 0.4327, 0.0071], ["O", "1a", 0.2157, 0.0932, 0.8746], ["O", "1a", 0.2209, 0.2211, 0.1392], ["O", "1a", 0.2442, 0.8949, 0.3464], ["O", "1a", 0.2486, 0.0814, 0.6309], ["O", "1a", 0.2704, 0.5823, 0.6317], ["O", "1a", 0.2788, 0.3948, 0.3467], ["O", "1a", 0.3092, 0.7189, 0.1396], ["O", "1a", 0.3145, 0.5877, 0.8771], ["O", "1a", 0.4325, 0.9295, 0.0068], ["O", "1a", 0.4557, 0.2131, 0.4881], ["O", "1a", 0.579, 0.8364, 0.7692], ["O", "1a", 0.5815, 0.0439, 0.2387], ["O", "1a", 0.7253, 0.8562, 0.3724], ["O", "1a", 0.729, 0.1811, 0.9074], ["O", "1a", 0.7313, 0.2754, 0.1042], ["O", "1a", 0.7504, 0.082, 0.6311], ["O", "1a", 0.7701, 0.5816, 0.631], ["O", "1a", 0.7964, 0.6798, 0.911], ["O", "1a", 0.7968, 0.3555, 0.3716], ["O", "1a", 0.8043, 0.782, 0.1016], ["O", "1a", 0.9424, 0.5463, 0.2391], ["O", "1a", 0.9434, 0.3442, 0.7693]]}}, "notes_on_the_results": {"notes": ["Through its 8 O, Ca shares faces with 2 Ti, edges with 2 Bi and 4 Ti, and corners with 4 Bi and 2 Ti. Through its 6 to 8 O, each Bi shares faces with 0 to 2 Ti, edges with 0 to 2 Ca, 0 to 6 Bi and 0 to 4 Ti, and corners with 0 to 2 Ca, 2 to 3 Bi and 2 Ti. Through its 6 O, each Ti shares faces with 0 to 1 Ca and 0 to 2 Bi, edges with 0 to 2 Ca and 1 to 3 Bi, and corners with 0 to 1 Ca, 2 to 3 Bi and 5 to 6 Ti (Ti–O–Ti 143 to 155°).", "The formation energy is relative to fcc Ca, rhombohedral Bi, ω-Ti (lower in r²SCAN than its usual form) and O₂ molecules.", "The relaxed crystal is itself among the listed phases, one built by analogy with a form of PrBi₇Ti₆O₂₄.", "The magnetic order is undecided, since the lowest states are too close to rank with confidence.", "The gap depends on the order: in r²SCAN and on the same k-points, another state, with opposed spins and no net moment, has a gap that is 0.18 eV wider.", "The band gap runs from the top of the valence bands at the zone-boundary point k = (0.5, 0.5, −0.5) in the majority spin to the bottom of the conduction bands at the zone-boundary point k = (0.5, 0, 0.5) in the other. The least direct gap within one spin lies at the zone-boundary point k = (0, 0, 0.5). Here k is in the reciprocal axes of the conventional cell.", "Spin–orbit coupling changes the gap by at most a third, and on average narrows the direct gaps by under a third of the least one, so the bands are taken not to be inverted by it. Its band edges weren't searched for again with spin–orbit coupling, so its gap with that may be too wide.", "In r²SCAN, a gap as narrow as this crystal's is often half the real one, or less."]}, "run_times": {"relaxation_and_ground_state": ["The learned potential PET-MAD, first guess at the structure, which DFT may not use (38 atoms): 21 s on 4 vCPUs (AMD EPYC).", "r²SCAN single point, 18 runs: from 23 s (38 atoms, 48 k-points, light settings) to 4.5 min (152 atoms, 18 k-points, spin-polarised, light settings) on 16 vCPUs (AMD EPYC), summing to 22 min.", "r²SCAN relaxation, 6 runs (spin-polarised): from 96 s (38 atoms, 84 k-points, 2 steps) to 8.3 min (76 atoms, 48 k-points, 7 steps) on 16 vCPUs (AMD EPYC), summing to 23 min.", "r²SCAN single point with band energies, 3 runs (38 atoms, spin-polarised): from 60 s (30 k-points, bands at 19 k-points) to 5.5 min (96 k-points, bands at 184 k-points) on 16 vCPUs (AMD EPYC), summing to 9.4 min.", "r²SCAN+SOC single point with band energies (38 atoms, 30 k-points, bands at 19 k-points): 1.9 min on 16 vCPUs (AMD EPYC).", "Together these used 15 vCPU-hours."]}}